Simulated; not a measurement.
{"what": "The least recoil energy that knocks Si off a surface, as in sputtering and in the ion step of plasma atomic layer etching", "surface": "bare Si(100), with buckled dimers (p(2×2))", "kick": "It's given to the Si atom, along the outward normal.", "series": "Other records change the material, its ending, the modifier, its coverage, the kicked atoms or the angle.", "method": "Born–Oppenheimer molecular dynamics in plane-wave PAW DFT, with r²SCAN in VASP, a cutoff of 400 eV and no dipole correction. It has a shifted 2×2 mesh, Gaussian smearing of 0.08 eV, whose free energy it follows, and the PAW files H and Si.", "search": "The kicked atoms are given one common velocity, and the rest start still, at 0 K. Velocity Verlet moves them on VASP's forces, with no thermostat and a time step that keeps each move under about 0.1 Å. As bonds stretch, the electrons are solved again from spin-polarised starts, and a lower state is taken. A trial near the threshold then goes back to about where that state became the lower. The energy that it still gains is added to the outward motion of the kicked atoms and their ligands. A trial ends once the leading atom has turned back, or has come clear, with whatever it carries, by 2.5 Å more than the covalent radii's sum and at least 4 Å, or by 0.8 Å less once it's over the whole slab and pulled by under 0.2 eV/Å. One that does neither in 1.6 ps or 700 steps, or that nears the slab's next image, counts as not leaving. One that is clear counts as leaving if it has energy to spare. That is its kinetic energy along the normal, less the binding that remains and the numerical drift of the total energy, of which a hot molecule, or one with atoms that weren't kicked, is charged only its rise's share. The binding comes from the slab and the fragment calculated apart, each neutral and as it stands. Kicks are tried until one that takes it off and one that doesn't lie within 6%. That assumes that a stronger kick never does less, which can fail where the atom runs into others or can take them with it. Where that seemed likely, a weaker kick was tried too.", "limits": "This is one site and one direction, and counts only the first flight. What leaves is taken to be neutral, and the electrons stay in their lowest state that was found. Their total spin is free to change, which a real flight may be too quick for, and would then cost more. There are no vibrations, which would spread the threshold, and no spin–orbit coupling, which would lower it for a heavy open-shell atom. It isn't the ion energy at which sputtering begins, since an ion passes on only part of its energy, and that has to be turned outwards.", "check_against_measurements": "Three thresholds in r²SCAN were checked against electron-beam damage. A threshold's largest part is the energy to free an atom, which was checked by 24 elements' cohesive energies, without zero-point or spin–orbit terms. In r²SCAN those are a mean of 0.36 eV (6%) off, and the differences between elements 0.51 eV (25%), of which 94% have the right sign. The three thresholds meet the marks that were set beforehand, but those differences miss theirs, of 20%, so a comparison between elemental solids is rough. Si's own cohesive energy is 4.67 eV, 0.2% over its sublimation enthalpy at 298 K (CODATA, 1989).", "slab": "H₁₆Si₅₆, over 118 Å². The slab was cut from the bulk crystal, with 7 atomic layers and an H-capped back. The lowest 2 layers and their H are held. The p(2×2) buckling stands in for the real face's closely related c(4×2). Its lattice is r²SCAN+rVV10's, from our DFT code. Its free atoms were relaxed in r²SCAN in VASP, to a largest force of 0.04 eV/Å.", "threshold_in_r²SCAN": {"eV": 10.2, "between_eV": [9.943, 10.49], "found": "as the middle of those two kicks, to within 2.7%", "the_Si_leaves_just_above_it_as": "Si", "ratio_to_the_frozen_removal_energy": 1.26}, "the_kicked_atoms": {"about": "In r²SCAN, before the kick. Bonds are judged by distance, up to 1.25 times the covalent radii's sum, but none is counted between a compound's cations, and only one for an H on a non-metal.", "kicked_mass_Da": 28.1, "depth_of_the_Si_under_the_highest_atom_Å": 1.46, "bonds_to_the_rest_Å": {"Si–Si": [2.33, 2.38, 2.38, 2.39]}, "in_the_way": "Going straight, a kicked Si would pass 1.89 Å from Si 49. They're 2.39 Å apart at rest, and their covalent radii sum to 2.22. So it probably has to squeeze past, and the threshold may not be a measure of its bonds alone.", "the_slab's_gap_on_these_k_points_eV": 0.47}, "frozen_removal_energy": {"about": "The energy to take the kicked atoms far away with every atom frozen, theirs and the slab's, as single points on the r²SCAN structure. The slab and the free atoms are each neutral, and each the lowest that a few starting spins led to. The other methods start from r²SCAN's electronic states, and only rVV10 has long-range dispersion. Nothing relaxes, so it's more than a desorption energy.", "eV": {"r²SCAN": 8.08, "r²SCAN+rVV10": 8.23, "PBEsol": 8.19, "RPBE": 7.33, "HSE06": 8.23}, "the_methods": "agree that it costs energy", "spread_eV": 0.9, "spread_%_of_r²SCAN's": 11.1, "moments_in_r²SCAN_μB": {"free Si": 2, "the slab that is left": 2.0}}, "trials_in_r²SCAN": [{"kick_eV": 9.943, "outcome": "the Si turned back", "after_fs": 272, "steps_calculated": 98, "highest_rise_Å": 5.17, "gained_by_changes_of_spin_state_eV": 0.06, "drift_of_the_total_energy_%_of_the_kick": -0.9}, {"kick_eV": 10.49, "outcome": "Si leaves", "after_fs": 129, "steps_calculated": 72, "highest_rise_Å": 5.49, "kinetic_energy_along_the_normal_eV": 0.65, "binding_that_remains_eV": 0.08, "spare_eV": 0.58, "gained_by_changes_of_spin_state_eV": 0.08, "drift_of_the_total_energy_%_of_the_kick": -0.2}, {"kick_eV": 11.61, "outcome": "Si leaves", "after_fs": 100, "steps_calculated": 71, "highest_rise_Å": 5.47, "kinetic_energy_along_the_normal_eV": 1.88, "binding_that_remains_eV": 0.12, "spare_eV": 1.79, "gained_by_changes_of_spin_state_eV": 0.09, "drift_of_the_total_energy_%_of_the_kick": -0.3}], "the_slowest_flight_that_left": {"about": "In r²SCAN, after the kick of 10.49 eV. The rise, the kinetic energy and the pull are along the normal, for the centre of mass of the kicked atoms with any ligands that hung on them, less any that have broken away. Their moment is that within the PAW spheres, which hold only part of it.", "columns": ["fs", "rise_Å", "kinetic_energy_eV", "the_cell's_potential_energy_eV", "pull_back_eV_per_Å", "moment_μB"], "rows": [[6.46, 0.54, 9.32, 1.14, 3.78, 0.0], [13.54, 1.07, 7.24, 2.7, 3.42, 0.0], [20.03, 1.51, 6.03, 3.21, 2.29, 0.0], [28.39, 2.02, 5.06, 4.01, 1.55, 0.11], [37.37, 2.53, 4.32, 4.94, 1.71, 0.02], [47.3, 3.04, 3.36, 5.98, 1.99, 0.06], [58.78, 3.55, 2.45, 6.87, 1.76, 0.18], [72.53, 4.06, 1.65, 7.69, 1.36, 0.42], [89.35, 4.57, 1.07, 8.19, 0.88, 0.5], [109.74, 5.07, 0.76, 8.43, 0.4, 0.55]], "hardest_pull_eV_per_Å": 4.11, "at_a_rise_of_Å": 0.72, "as_Si_comes_clear": {"angle_from_the_normal_deg": 21, "kinetic_energy_of_its_sideways_motion_eV": 0.1, "kinetic_energy_of_the_slab_eV": 1.05, "largest_move_of_an_atom_of_the_slab_Å": 1.02}}, "least_energy_of_a_particle_that_could_give_the_kick": {"about": "By the kinematics of one elastic head-on collision, from the r²SCAN threshold. They hold only for one direct hit from behind the atom, as by an electron that has crossed a thin foil, and aren't thresholds for a plasma's ions.", "an_ion_eV": {"He": 23.4, "Ne": 10.5, "Ar": 10.5, "Kr": 13.6, "Xe": 17.6}, "an_electron_keV": 117.0}, "tests_of_the_method": {"The frozen removal energy in r²SCAN on a Γ-centred 3×3 mesh": {"eV": 8.08, "difference_eV": 0.0, "difference_%": 0.0}}, "structure": {"about": "In Å, with atoms counted from 0.", "cell": [[10.872, 0.0, 0.0], [0.0, 10.872, 0.0], [0.0, 0.0, 23.2]], "symbols": ["Si", "Si", "Si", "Si", "Si", "Si", "Si", "Si", "Si", "Si", "Si", "Si", "Si", "Si", "Si", "Si", "Si", "Si", "Si", "Si", "Si", "Si", "Si", "Si", "Si", "Si", "Si", "Si", "Si", "Si", "Si", "Si", "Si", "Si", "Si", "Si", "Si", "Si", "Si", "Si", "Si", "Si", "Si", "Si", "Si", "Si", "Si", "Si", "Si", "Si", "Si", "Si", "Si", "Si", "Si", "Si", "H", "H", "H", "H", "H", "H", "H", "H", "H", "H", "H", "H", "H", "H", "H", "H"], "positions": [[5.436, 5.436, 2.928], [8.154, 8.154, 2.928], [5.436, 0.0, 2.928], [8.154, 2.718, 2.928], [0.0, 5.436, 2.928], [2.718, 8.154, 2.928], [0.0, 0.0, 2.928], [2.718, 2.718, 2.928], [9.513, 6.795, 4.287], [1.359, 9.513, 4.287], [9.513, 1.359, 4.287], [1.359, 4.077, 4.287], [4.077, 6.795, 4.287], [6.795, 9.513, 4.287], [4.077, 1.359, 4.287], [6.795, 4.077, 4.287], [8.162, 5.427, 5.645], [0.048, 8.106, 5.642], [8.144, 0.009, 5.646], [10.823, 2.766, 5.642], [2.709, 5.445, 5.645], [5.388, 8.202, 5.642], [2.727, 10.862, 5.646], [5.483, 2.67, 5.642], [1.383, 6.774, 7.101], [4.056, 9.536, 7.103], [1.335, 1.384, 6.9], [4.102, 4.053, 6.9], [6.77, 6.819, 6.9], [9.537, 9.488, 6.9], [6.815, 1.336, 7.103], [9.489, 4.098, 7.101], [0.0, 5.436, 8.506], [2.72, 8.154, 8.51], [0.0, 0.0, 8.226], [2.718, 2.719, 8.227], [5.436, 5.436, 8.227], [8.154, 8.152, 8.226], [5.436, 10.871, 8.514], [8.152, 2.718, 8.51], [4.231, 6.797, 9.763], [6.796, 9.36, 9.764], [4.075, 1.512, 9.764], [6.641, 4.074, 9.763], [9.515, 6.944, 9.76], [1.211, 9.514, 9.761], [9.661, 1.358, 9.761], [1.357, 3.928, 9.76], [3.414, 4.74, 10.497], [5.886, 7.705, 11.221], [2.011, 0.707, 10.493], [4.985, 3.167, 11.221], [7.458, 6.131, 10.497], [10.433, 8.594, 11.217], [8.86, 10.165, 10.493], [0.438, 2.278, 11.218], [4.622, 4.638, 2.007], [6.25, 6.233, 2.007], [7.356, 7.339, 2.007], [8.951, 8.968, 2.007], [4.644, 10.056, 2.0], [6.227, 0.815, 2.0], [7.338, 1.927, 2.0], [8.969, 3.509, 2.0], [0.791, 6.251, 2.0], [10.08, 4.62, 2.0], [3.533, 8.945, 2.0], [1.903, 7.362, 2.0], [0.814, 0.798, 2.007], [10.057, 10.074, 2.007], [1.92, 1.904, 2.007], [3.515, 3.532, 2.007]], "held_atoms": [0, 1, 2, 3, 4, 5, 6, 7, 8, 9, 10, 11, 12, 13, 14, 15, 56, 57, 58, 59, 60, 61, 62, 63, 64, 65, 66, 67, 68, 69, 70, 71], "kicked_atoms": [40], "direction_of_the_kick": [0, 0, 1], "moves_of_over_0.2_Å_by_the_end_of_the_trial_at_10.49_eV": {"Si 27": [0.05, 0.07, 0.19], "Si 28": [-0.27, -0.17, 0.35], "Si 36": [-0.33, -0.12, 0.7], "Si 40": [-1.22, -0.48, 5.49], "Si 41": [0.1, -0.13, 0.22], "Si 43": [0.25, -0.07, 0.21], "Si 46": [0.17, 0.14, 0.04], "Si 47": [0.57, 0.45, 0.17], "Si 48": [0.34, 0.8, 0.53], "Si 49": [0.63, 0.04, 0.62], "Si 51": [-0.18, 0.26, -0.31], "Si 52": [0.15, -0.1, 0.22], "Si 55": [0.3, 0.25, -0.21]}}, "run_times": ["r²SCAN relaxation in VASP (72 atoms): 147 s on 32 vCPUs (Intel Xeon).", "single point in VASP (r²SCAN), 6 runs (71 to 72 atoms): 70 to 803 s each on 32 vCPUs (AMD EPYC, Intel Xeon).", "single points of a free atom or molecule in VASP, in several spin states (r²SCAN) (1 atoms): 33 s on 16 vCPUs (AMD EPYC).", "a leg of a r²SCAN trajectory in VASP, 9 runs (72 atoms): 920 to 4,954 s each on 32 vCPUs (AMD EPYC, Intel Xeon).", "single points in VASP (r²SCAN, r²SCAN+rVV10, PBEsol, RPBE), 2 runs (71 to 72 atoms): 147 to 431 s each on 32 vCPUs (AMD EPYC, Intel Xeon).", "single points of a free atom or molecule in VASP, in several spin states (r²SCAN, r²SCAN+rVV10, PBEsol, RPBE) (1 atoms): 51 s on 16 vCPUs (AMD EPYC).", "r²SCAN single point in VASP, with Bader's charges by critic2 (72 atoms): 108 s on 32 vCPUs (AMD EPYC).", "single points in VASP (r²SCAN, HSE06), 2 runs (71 to 72 atoms): 646 to 979 s each on 32 vCPUs (AMD EPYC).", "single points of a free atom or molecule in VASP, in several spin states (r²SCAN, HSE06) (1 atoms): 46 s on 16 vCPUs (AMD EPYC)."]}